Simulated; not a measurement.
{"formula": "KZnF3", "space_group": "Pm-3m", "property": "the electronic and static permittivities, Born charges and optical vibrations at Γ", "method": {"name": "the dielectric response, starting from the crystal as relaxed in PBE+D3", "program": "our DFT code", "run_in": "PBE+D3", "as_run": ["Our DFT code calculated the response to a field and the vibrations at Γ by perturbation theory in PBE+D3, for the relaxed crystal."], "by_quantity": ["birefringence: PBE+D3, of the electrons alone, at long wavelengths; in size", "refractive index: PBE+D3, of the electrons alone, at long wavelengths"], "in_general": "Perturbation theory gives the electronic permittivity and, except in most magnets, the Born charges. Where it can't take the ground state's functional, another stands in. Harmonic vibrations give the ions' part. Against measurements, r²SCAN's electronic permittivity was typically 5% off (HSE06's 2%), at worst 31% high or 66% low, and the top frequency 3%. Across 120 crystals, r²SCAN's static permittivity was typically 4% off below 20, and 21% above. Our DFT code gives the electrons' response and force constants. A repeat uses VASP. Our own scripts take slopes where runs give only forces or Berry phases, impose symmetry and sum rules, find the modes, and apply Gonze and Lee's formulas."}, "notes": ["Our DFT code calculated the response to a field and the vibrations at Γ by perturbation theory in PBE+D3, for the relaxed crystal."], "values": {"electronic_permittivity": 2.38, "static_permittivity": 9.7, "refractive_index": 1.543, "birefringence": 0, "lowest_optical_vibration_at_Γ_in_cm⁻¹": 122, "highest_vibration_at_Γ_without_the_longitudinal_shift_in_cm⁻¹": 400, "highest_vibration_at_Γ_with_the_longitudinal_shift_in_cm⁻¹": 473}, "structure": {"cell": {"a": 4.096}, "sites": [["K", "1a", 0, 0, 0], ["Zn", "1b", 0.5, 0.5, 0.5], ["F", "3c", 0, 0.5, 0.5]], "relaxed_in": "PBE+D3", "starting_structure": "a measured one from the Crystallography Open Database"}, "notes_on_the_results": {"notes": ["Electronic permittivity ε∞, with the ions held: 2.38. Well below the gap and above the vibrations, the mean gives a refractive index of 1.543.", "Born charges in e, as means over directions: K +1.19, Zn +2.34, F −1.18 (principal values −1.74, −0.89 and −0.89).", "Static permittivity, with the ions free and the cell held: 9.72. Of the 7.34 that the ions add to the mean, 3.77 comes from the vibration at 175 cm⁻¹ (kinetic energy 59% F and 41% Zn), 2.94 from that at 122 cm⁻¹ (75% K, 14% F and 10% Zn) and 0.63 from that at 400 cm⁻¹ (91% F). The polar vibrations' mean frequency, weighted by what each adds and taken over inverse squares, is 151 cm⁻¹.", "Optical vibrations at Γ, without the longitudinal shift, in cm⁻¹: 122* (×3), 145 (×3), 175* (×3), 400* (×3). Those marked * are infrared-active. The lowest one's kinetic energy is 75% K, 14% F and 10% Zn, and the highest one's 91% F. With the field that a long polar wave brings, the highest frequency in any direction is 473 cm⁻¹, and that vibration's kinetic energy is 80% F and 18% Zn."]}, "run_times": {"this_calculation": ["Our DFT code, PBE+D3 DFPT Γ-point phonons, permittivity and Born charges with their ground state (5 atoms, 128 k-points): 20 s on 4 vCPUs (AMD EPYC)."]}}